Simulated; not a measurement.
{"formula": "Cs2KAt3", "space_group": "P-3m1", "property": "refractive index and optical absorption", "method": {"name": "r²SCAN with spin–orbit coupling, by independent particles, with the shift that would give HSE06's gap without the coupling, and without excitons, local fields or phonons", "program": "dft", "known_error": "In our tests it missed 15 measured gaps of compounds of Tl, Pb or Bi by 0.4 eV on average, mostly too low, and eight refractive indices were 4% too high."}, "notes": ["Each transition is smeared by 0.1 eV, which limits how well an onset is placed.", "The onsets rest on HSE06's gap, which is too narrow in such halides, and leave out excitons, which lower a real edge and so take back part of that error. In our tests on five, that gap lay from 1.5 eV under the measured edge of absorption to 0.3 above it.", "The remaining notes are on the crystal's structure and ground state.", "Nearly all the compounds of At from which the hull is built are copies of like elements' compounds, so a missing competing phase is likelier than usual.", "Spin–orbit coupling, left out unless a result names it, is strong in At. In our r²SCAN tests it raised four astatides' formation energies by 0.2 eV per At atom, lowered KAtF₄'s by as much, and narrowed the astatides' gaps by up to 0.9 eV.", "The gap in r²SCAN+rVV10 is typically 20 to 30% too narrow, by our tests.", "With spin–orbit coupling a gap in r²SCAN+rVV10 is usually too narrow, so it needn't be nearer the real one than the gap without."], "structure": {"cell": {"a": 5.352, "c": 13.331}, "sites": [["Cs", "2d", "1/3", "2/3", 0.3224], ["K", "1a", 0, 0, 0], ["At", "1b", 0, 0, 0.5], ["At", "2d", "1/3", "2/3", 0.8557]], "relaxed_in": "r²SCAN+rVV10", "starting_structure": "a guess, made by putting other elements into another crystal's structure, with its cell estimated from like compounds, by learned potentials and a fit to DFT's volumes"}, "values": {"refractive_index_at_long_wavelengths": 1.82, "electronic_permittivity": 3.31, "refractive_index_at_589_nm": 1.89, "refractive_index_at_589_nm_by_polarisation": {"across c": 1.89, "along c": 1.9}, "birefringence_at_long_wavelengths": 0.007, "birefringence_at_589_nm": 0.008, "abbe_number": 14, "onset_of_direct_absorption_at_1_per_μm_eV": 3.22, "onset_above_band_gap_eV": 0.02, "onset_of_direct_absorption_at_10_per_μm_eV": 4.26, "direct_absorption_at_589_nm_per_μm": 0, "efficiency_of_an_ideal_solar_cell_0.5_μm_thick_by_direct_absorption_percent": 2.6}, "ground_state": {"method": "r²SCAN+rVV10", "program": "dft", "energy_above_hull_meV_per_atom": 33, "magnetic_order": "none"}, "notes_on_the_results": {"notes": ["Every transition is moved up by 0.33 eV, which without the coupling would make the least direct gap 4.02 eV, as in HSE06. The coupling narrows r²SCAN's least direct gap by 0.82 eV, to 2.87 eV, which the shift makes 3.20 eV. It narrows r²SCAN's band gap by 0.82 eV, and the same change turns the 4.02 eV in HSE06 into 3.20 eV.", "The polarisations' onsets lie close together: their spread, from where one reaches 1 per μm to where all do, is 0.01 eV.", "Up to 10 eV, the mean ε₂, smoothed by 0.1 eV, has peaks of 4.2 at 5.7 eV and 4.0 at 7.4 eV.", "Sunlight (AM1.5G) offers 1.1 mA/cm² above the band gap of 3.20 eV, of which a film 500 nm thick on a mirror, with no reflection at its front, absorbs 1.0. With only the radiative loss of a perfect absorber with that gap, a film's efficiency would be 2.6%.", "Without the coupling, by the same functional and shift, absorption would reach 1 per μm at 4.03 eV, which is 0.01 eV above its band gap of 4.02 eV; the index at 589 nm would be 1.84; the Abbe number would be 20.4; a film's efficiency would be 0.0%."]}, "run_times": {"this_property": ["r²SCAN single point, 2 runs (6 atoms): 6 s (36 k-points) and 17 s (144 k-points) on 4 vCPUs (Intel Xeon).", "r²SCAN single point with band energies, 2 runs (6 atoms, 36 k-points): 7 s (bands at 3 k-points) and 21 s (bands at 51 k-points) on 4 vCPUs (Intel Xeon).", "HSE06 single point with band energies (6 atoms, 36 k-points, bands at 3 k-points): 32 s on 16 vCPUs (Intel Xeon).", "r²SCAN+SOC single point with band energies (6 atoms, 36 k-points, with a search for the band edges over many further k-points): 84 s on 16 vCPUs (Intel Xeon).", "r²SCAN+SOC single point with independent-particle optics (6 atoms, 50 k-points, 3,200-point k-mesh for the optics, 108 empty bands): 57 min on 16 vCPUs (Intel Xeon).", "r²SCAN single point with independent-particle optics (6 atoms, 50 k-points, 3,200-point k-mesh for the optics, 54 empty bands): 54 s on 16 vCPUs (AMD EPYC).", "r²SCAN single point with independent-particle optics (6 atoms, 81 k-points, 54 empty bands, k·p interpolation between the k-points): 9.5 min on 4 vCPUs (Intel Xeon).", "Together these used 17 vCPU-hours."]}}